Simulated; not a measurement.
{"formula": "CeSI", "space_group": "Pbca", "property": "a calculation that gave no result", "of": {"calculation": "the electrons' response", "settings": {"functional": "hse06"}}, "method": {"name": "the electrons' response in HSE06, for the crystal as relaxed in r²SCAN+rVV10", "program": "dft"}, "notes": ["The remaining notes are on the crystal's structure and ground state.", "A real form can lie above another if it is made at high pressure or temperature. DFT can also misrank two forms, as r²SCAN puts rutile above anatase, and hcp Co above bcc.", "r²SCAN leaves the 4f electron of trivalent Ce at the Fermi level, which can make an insulator a metal. A partly filled 4f shell has several states in r²SCAN, and a calculation can end in one that is up to 0.1 eV per atom above the lowest.", "r²SCAN+rVV10 can choose the wrong magnetic order, or give one to a crystal that really has none."], "caution": "The crystal's structure or ground state is in some doubt; see the notes after the results.", "structure": {"cell": {"a": 7.041, "b": 14.353, "c": 7.34}, "sites": [["Ce", "8c", 0.2425, 0.0839, 0.0289], ["S", "8c", -0.0004, 0.5242, 0.7576], ["I", "8c", 0.1835, 0.6989, 0.4072]], "relaxed_in": "r²SCAN+rVV10", "starting_structure": "a measured one from the Crystallography Open Database"}, "ground_state": {"method": "r²SCAN+rVV10", "program": "dft", "energy_above_hull_meV_per_atom": 6, "magnetic_order": "ferromagnetic", "kind_of_order_is_decided_in_this_method": false}, "notes_on_the_results": {"notes": ["It was stopped before it finished.", "The remaining notes are on the crystal's structure and ground state.", "The crystal lies 6 meV per atom above another structure of this formula, one built by analogy with a form of SmSI, in space group R-3m.", "The magnetic order is undecided, since the lowest states are too close to rank with confidence.", "Beside the open 4f shell of trivalent Ce, the gap in r²SCAN+rVV10 usually opens at the 4f levels, and one of this size was typically a third of HSE06's in our tests."]}, "run_times": {"this_calculation": ["HSE06 single point, unfinished (24 atoms, 18 k-points, spin-polarised): 5.0 h on 16 vCPUs (Intel Xeon)."]}}